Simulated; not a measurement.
{"step": "CH2CH* → CH2C* + H*", "face": "CoAl(110)", "about": "Part of a network of reactions for the thermal atomic layer deposition of CoAl on itself. The slab was cut from the crystal at rev-vdW-DF2's lattice (a = 2.839 Å), and is 6.2 Å thick, with its lowest 50% of atoms held and Al and Co outermost. It's the face that NiAl and RhAl have lowest in rev-vdW-DF2, and its surface energy is 5% above that of CoAl's own lowest, (210), at the middle of the film's range of chemical potentials. In rev-vdW-DF2's tests of this slab with Cl, CO and an adatom, a finer k-mesh than the energies' moved an energy of adsorption by up to 0.02 eV (0.8%), a wider cell (where the site was the same) by 0.006 eV (0.3%), and more held layers by 0.04 eV (1.9%), where the percentages are of those energies' mean size. The clean slab has no moment in rev-vdW-DF2, but r²SCAN+rVV10 has a magnetic state that is 41 meV an atom lower, which isn't used.", "method": "Plane-wave PAW DFT in our DFT code. rev-vdW-DF2 made the structures and vibrations, from starts that learned potentials proposed, and r²SCAN+rVV10, optB88-vdW and RPBE are single points on those structures. optB88-vdW is close kin to rev-vdW-DF2, so their agreement shows little, and RPBE has no dispersion, so it binds large fragments too weakly. A star marks what is adsorbed. Each fragment is alone in its cell on a clean face, where a film that grows is crowded and rough. Energies are electronic, with no zero-point energy unless they say so. The slab is Al32Co32, with its lowest 32 atoms held, in a cell of 0.91 nm² by 22.5 Å, with a dipole correction. Its k-mesh is 2×2 shifted for structures and 3×3 shifted for energies, which are extrapolated from a Gaussian smearing of 0.2 eV. Each energy had a search for lower electronic states. rev-vdW-DF2's also tested for a magnet, and the other methods have spin only where it found one. Wavenumbers are with the slab held still, so by the reduced mass the stretch of a bond to one of its atoms is too low, by up to about half where that atom is much the lighter. Reactants and products are each at their lowest found, and apart, from runs that aren't among those timed here. Atoms count as bonded within 1.22 times the sum of their covalent radii plus 0.1 Å, and hollows of different stacking aren't told apart.", "search": "The learned potential PET-MAD began 18 scans and 40 guesses with the bonds half made, and refined the lowest, which it also tried at 24 other places. Another learned potential climbed from 32 copies of the lowest tops. DFT tried 2 of the lowest paths, and a lower one may exist. Moves between sites and conformers are taken to be faster than the step. One calculator jumped between all these structures, which is the likely cause of any warning on its trajectory's energy.", "known_errors": ["Against 15 barriers of small molecules on Ru, Rh, Ir and NiAl, derived from measurements (three are those of functionals that match molecular beams, one of them RPBE), the mean absolute error was 0.41 eV (46% of the mean size) in rev-vdW-DF2, 0.50 (55%) in r²SCAN+rVV10, 0.35 (39%) in optB88-vdW and 0.16 (18%) in RPBE. On average rev-vdW-DF2 put the 7 from the gas 0.56 eV (77%) too low, the 5 splittings on the surface 0.29 eV (31%) too low and the 3 recombinations 0.28 eV (22%) too high. In rev-vdW-DF2, 29 differences between them of over 0.2 eV (0.87 on average) were 58% off, and 86% had the right sign. So rev-vdW-DF2 missed our pass mark (0.2 eV and 25%, with differences under 50% off and 85% right in sign). RPBE met it. Trends between faces are barely tested. No measured case had a halogen, a precursor or a large ligand, or was on Mo or a silicide.", "A random 162 steps were searched again on PET-MAD alone, about three times as hard and from another seed. In rev-vdW-DF2 its top was over 0.1 eV lower (about 14% of a typical barrier) in 24, and that much higher in 11. Only 10 of the lower ones were converged saddles that lead to the products, and those were at most 0.5 eV lower.", "As a test of the program alone, VASP made r²SCAN+rVV10 single points on the same structures for 1099 steps of smaller fragments without spin. Its barriers differed from our DFT code's by a mean 0.004 eV (0.6% of their mean size), and by at most 0.03."], "outcome": "The top is a saddle that was converged on DFT's forces, with a negative curvature along its mode. DFT relaxations from its two sides gave the structures before and after it. Those could stop at 0.05 eV/Å, so either may be a shelf and no true minimum.", "top_above_the_reactants_eV": {"rev-vdW-DF2": 0.37, "r²SCAN+rVV10": 0.38, "optB88-vdW": 0.39, "RPBE": 0.45, "range": "0.08 eV, 20% of their mean size (0.02 eV without RPBE)"}, "reaction_energy_eV": {"rev-vdW-DF2": -0.51, "r²SCAN+rVV10": -0.62, "optB88-vdW": -0.47, "RPBE": -0.46, "range": "0.16 eV, 31% of their mean size (0.15 eV without RPBE)", "signs": "agree"}, "rates": {"about": "By transition-state theory, at kT/h over the highest in free energy of the top and the two sides, with no tunnelling, diffusion or count of equivalent paths. Where two fragments meet, a constant is per site, and is to be multiplied by both coverages. The adsorbate's atoms vibrate harmonically on a rigid slab, with imaginary modes and those under 50 cm⁻¹ raised to that, which understates the entropy of what is loosely bound.", "°C": [200, 300, 400], "forward": {"rev-vdW-DF2_zero_point_change_to_the_top_eV": -0.13, "rev-vdW-DF2_prefactor_over_the_top_at_300_°C_per_s": "1.3e+13", "log10_rate_constant_per_s": {"rev-vdW-DF2": [10.5, 11.1, 11.4], "r²SCAN+rVV10": [10.4, 10.9, 11.3], "optB88-vdW": [10.2, 10.8, 11.2], "RPBE": [9.7, 10.3, 10.8], "range": [0.8, 0.8, 0.6], "range_without_RPBE": [0.3, 0.3, 0.2]}}, "backward": {"rev-vdW-DF2_zero_point_change_to_the_top_eV": 0.0, "rev-vdW-DF2_prefactor_over_the_top_at_300_°C_per_s": "6.2e+12", "log10_rate_constant_per_s": {"rev-vdW-DF2": [3.4, 5.1, 6.2], "r²SCAN+rVV10": [2.0, 4.0, 5.3], "optB88-vdW": [3.6, 5.2, 6.4], "RPBE": [3.1, 4.8, 6.0], "range": [1.6, 1.2, 1.1], "range_without_RPBE": [1.6, 1.2, 1.1]}}}, "in_rev-vdW-DF2": {"apart": {"CH2CH*": "C to 1 Al and 2 Co; C to 1 Co", "CH2C*": "C to 2 Al and 2 Co; C to 1 Co", "H*": "H to 2 Co"}, "along_the_path": {"before": {"eV_against_the_top_on_the_structures_mesh": -0.16, "parting_C1–H2_Å": 1.19, "bonded": "C to 1 Al and 2 Co; H to 1 Co; C to 1 Co"}, "top": {"eV_against_the_top_on_the_structures_mesh": 0.0, "parting_C1–H2_Å": 1.58, "bonded": "C to 1 Al and 2 Co; H to 1 Co; C to 1 Co"}, "after": {"eV_against_the_top_on_the_structures_mesh": -0.66, "parting_C1–H2_Å": 2.8, "bonded": "C to 2 Al and 2 Co; H to 2 Co; C to 1 Co"}}, "at_the_top": {"bonds_to_the_slab_Å": {"C1–Co(s)": [1.87, 1.94], "C1–Al(s)": [2.05], "H2–Co(s)": [1.51], "C3–Co(s)": [2.16]}, "own_bonds_Å": {"C1–C3": 1.4, "C3–H4": 1.09, "C3–H5": 1.1}, "bader_charge_e": -0.98, "bader_charges_e": {"C1": -0.86, "H2": -0.06, "C3": -0.12, "H4": 0.04, "H5": 0.02}, "work_function_eV": {"clean": 5.0, "with_it": 4.69}, "d_band_centre_of_the_bonded_atoms_when_clean_eV": -0.72, "largest_move_of_a_slab_atom_Å": 0.16, "wavenumbers_cm-1": "709i 166 234 274 398 418 534 675 880 979 1286 1442 1901 2963 3059", "structure_Å": "C1 0.00 0.00 1.16; H2 1.40 0.69 1.42; C3 -0.17 -1.08 2.03; H4 -1.11 -1.23 2.56; H5 0.70 -1.56 2.51; Al(s) -1.42 0.97 0.05; Co(s) 1.15 0.81 -0.07; Co(s) -0.40 -1.43 -0.09"}}, "run_times": ["a search for a fragment's poses with the learned potential PET-MAD (69 atoms): 129 s on 16 vCPUs (Intel Xeon).", "a search for a step's saddles with the learned potential PET-MAD (69 atoms): 1,999 s on 16 vCPUs (AMD EPYC).", "rev-vdW-DF2 search for a saddle and its ends in our DFT code, with the learned potential PET-MAD choosing the steps (69 atoms): 501 s on 16 vCPUs (AMD EPYC).", "rev-vdW-DF2 relaxation of a slab in our DFT code (64 atoms): 17 s on 16 vCPUs (AMD EPYC).", "rev-vdW-DF2 single point on a slab in our DFT code, with a search for lower electronic states, 3 runs (64 to 69 atoms): 11 to 344 s each on 16 vCPUs (AMD EPYC).", "r²SCAN+rVV10 single point on a slab in our DFT code, with a search for lower electronic states, 2 runs (64 to 69 atoms): 62 to 105 s each on 16 vCPUs (AMD EPYC).", "optB88-vdW single point on a slab in our DFT code, with a search for lower electronic states, 2 runs (64 to 69 atoms): 23 to 55 s each on 16 vCPUs (AMD EPYC).", "RPBE single point on a slab in our DFT code, with a search for lower electronic states, 2 runs (64 to 69 atoms): 15 to 34 s each on 16 vCPUs (AMD EPYC).", "searches for saddles and their ends with a learned potential, and not DFT (69 atoms): 27 s on one shared H100.", "rev-vdW-DF2 force constants of an adsorbate by finite differences in our DFT code (69 atoms): 297 s on 16 vCPUs (AMD EPYC)."]}